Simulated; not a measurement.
{"formula": "AcMn3Cr4O12", "space_group": "Im-3", "property": "magnetocrystalline anisotropy and orbital moments", "method": {"name": "r²SCAN with spin–orbit coupling, by second variation with a local stand-in for r²SCAN's exchange–correlation kernel in the spins' response", "program": "dft", "known_error": "Our tests hardly cover such a crystal, and so don't give its error."}, "notes": ["The crystal and its order are cubic, so to second order in the coupling no direction is favoured. The fourth-order constant that is left isn't calculated.", "Orbital moments are means over a site's atoms, within atomic spheres, in second variation, and positive where parallel to the atom's spin.", "The finest k-mesh has 27 points, with 223 empty bands and a smearing of 0.05 eV.", "The remaining notes are on the crystal's structure and ground state.", "In our tests on oxides, the gap in r²SCAN with a U missed measured ones by 0.5 eV on average, and was about as often too wide as too narrow.", "r²SCAN+U can choose the wrong magnetic order, or give one to a crystal that really has none."], "caution": "Some of these results are doubtful; see the notes after them.", "structure": {"cell": {"a": 7.448}, "sites": [["Mn", "6b", 0, 0.5, 0.5], ["Cr", "8c", 0.25, 0.25, 0.25], ["Ac", "2a", 0, 0, 0], ["O", "24g", 0, 0.1787, 0.3122]], "relaxed_in": "r²SCAN+U (U = 1.7 eV on Mn and 1 eV on Cr)", "starting_structure": "a calculated one from the Alexandria database"}, "values": {"anisotropy_constant_MJ_per_m3": null, "orbital_moments_μB": {"spins along a": {"Mn": -0.01, "Cr": -0.023}}}, "ground_state": {"method": "r²SCAN+U", "program": "dft", "energy_above_hull_meV_per_atom": 0, "magnetic_order": "antiferromagnetic"}, "notes_on_the_results": {"notes": ["In the calculated order, spins are opposed in half of the Cr–Mn pairs at 3.22 Å and in all of the Cr–Cr pairs at 3.72 Å. The real crystal's pattern can be another.", "These values may be far off, even in sign, since it is an insulator whose Mn has 4 of one spin's d orbitals, and none of the other's, over 80% full.", "Spin–orbit coupling is added to the collinear state by second variation. In r²SCAN the spin moments within atomic spheres are Mn ±3.32, Cr ±2.34 μB. This calculation leaves out the U, so its moments and gap differ from the ground state's. Without spin–orbit coupling, and on a rough k-mesh, the gap is about 1.7 eV."]}, "run_times": {"this_property": ["r²SCAN single point with force-theorem magnetic anisotropy (40 atoms, 3×3×3 k-mesh, spin-polarised): 39 s on 16 vCPUs (AMD EPYC)."]}}